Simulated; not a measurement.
{"formula": "Na2TlReCl8", "space_group": "P2/m", "property": "refractive index and optical absorption", "method": {"name": "r²SCAN+rVV10 by independent particles, moved to HSE06's gap, without excitons, local fields, phonons or spin–orbit coupling", "program": "dft", "known_error": "We have no test on magnets, and in our tests on 54 other crystals with direct gaps over 1.2 eV, it missed the refractive index measured below the gap by 3% on average."}, "notes": ["Spin–orbit coupling, which is left out, may change the gap and this spectrum.", "The onsets share the error of HSE06's gap. In our one test on a magnet of a 4d or 5d metal HSE06's gap was about 2 eV wider than the measured one, and in 44 magnetic insulators of 3d metals it missed by 0.7 eV on average.", "The remaining notes are on the crystal's structure and ground state.", "Without a U, the gap in r²SCAN+rVV10 of a compound with moments on an open d shell can be several times too narrow.", "The magnetic orders were compared without spin–orbit coupling, which is strong on Re, and can change which is lowest.", "r²SCAN+rVV10 can choose the wrong magnetic order, or give one to a crystal that really has none."], "caution": "Some of these results are doubtful; see the notes after them.", "structure": {"cell": {"a": 5.905, "b": 8.301, "c": 6.285, "beta": 91.76}, "sites": [["Na", "2i", 0, 0.26, 0], ["Tl", "1g", 0.5, 0, 0.5], ["Re", "1h", 0.5, 0.5, 0.5], ["Cl", "2m", 0.2062, 0, 0.1708], ["Cl", "2n", 0.268, 0.5, 0.1866], ["Cl", "4o", 0.2745, 0.2964, 0.6445]], "relaxed_in": "r²SCAN+rVV10", "starting_structure": "a calculated one from the Alexandria database"}, "values": {"refractive_index_at_long_wavelengths": 2.71, "electronic_permittivity": 7.89, "refractive_index_at_589_nm": 1.33, "refractive_index_at_589_nm_by_polarisation": {"along b": 1.7, "at 42° from c": 0.31, "at 40° from a": 1.98}, "birefringence_at_long_wavelengths": 1.763, "birefringence_at_589_nm": 1.673, "abbe_number": null, "onset_of_direct_absorption_at_1_per_μm_eV": 0.86, "onset_above_band_gap_eV": 0.01, "onset_of_direct_absorption_at_10_per_μm_eV": 0.9, "direct_absorption_at_589_nm_per_μm": 21, "efficiency_of_an_ideal_solar_cell_0.5_μm_thick_by_direct_absorption_percent": 26.7}, "ground_state": {"method": "r²SCAN+rVV10", "program": "dft", "energy_above_hull_meV_per_atom": 78, "magnetic_order": "antiferromagnetic"}, "notes_on_the_results": {"notes": ["Every transition is moved up by 0.55 eV, which makes the least direct gap 0.86 eV, as in HSE06. That is also its band gap, to within 0.02 eV.", "The transition across r²SCAN+rVV10's least direct gap is weak: its Kane energy 2|p|²/m is 0.99 eV, as a mean over polarisations. The first transition at that point whose mean Kane energy is 1 eV or more lies 0.63 eV higher. But absorption is strong just above that gap, so the transition across the least direct gap doesn't describe the edge.", "Some polarisation reaches 1 per μm at 0.86 eV, and at 1.69 eV all of them do, a spread of 0.83 eV. The first polarisation lies at 44° from c and the last at 15° from c, 60° apart.", "Up to 8 eV, the mean ε₂, smoothed by 0.1 eV, has peaks of 9.5 at 1.0 eV, 7.9 at 1.5 eV, 2.8 at 4.2 eV and 2.1 at 6.3 eV.", "Light of 589 nm lies above the direct gap, so the index there is the real part of a complex one, which we haven't tested and which can change fast with the wavelength. The mean index doesn't rise from 656 nm to 486, where it is 1.67 and 1.50, so it has no Abbe number.", "The mean indices, the absorption, its onsets and the efficiency are from n and k averaged over the three principal polarisations, whose permittivities are the eigenvalues of the complex tensor. The electronic permittivity is the mean of those eigenvalues in the static limit, and so needn't be the mean index squared. At 589 nm the three polarisations have indices of 0.31, 1.70 and 1.98, and coefficients 4πk/λ of 10, 52 and 0.71 per μm. The onsets that are given for single polarisations are for linear ones, which needn't be these. Where the polarisations differ much, a real film or powder can be far from their mean, depending on its grains' size and orientation. Strong transitions at lower photon energies push at least one polarisation's ε₁ near or below zero there. Local fields and those transitions' lifetimes would move and weaken that resonance, so the values at this wavelength are only rough.", "Sunlight (AM1.5G) offers 52.4 mA/cm² above the band gap of 0.85 eV, of which a film 500 nm thick on a mirror, with no reflection at its front, absorbs 51.6. With only the radiative loss of a perfect absorber with that gap, a film's efficiency would be 26.7%. That is as uncertain as the absorption near the edge.", "The shift exceeds the gap that it corrects, so the strength of the absorption near the edge is uncertain. Where that absorption is strong, the index is uncertain too, even at long wavelengths. In a magnet one shift for all transitions is crude, and those within an ion's own shell, which colour many such crystals, are missing. With Tl, spin–orbit coupling could lower the edge by anything from almost nothing to about 1.2 eV, and no value from this spectrum is corrected for that. If p, d or f levels of Tl and Re form a band edge, spin–orbit coupling mixes them, which can brighten a weak or forbidden transition, though not one that parity forbids, and can shrink the spread between polarisations."]}, "run_times": {"this_property": ["HSE06 single point with band energies, 2 runs (24 atoms, 18 k-points, spin-polarised): 29 s (bands at 10 k-points) and 31 s (bands at 7 k-points) on 32 vCPUs (AMD EPYC).", "PBEsol+U single point (24 atoms, 4 k-points, spin-polarised): 6 s on 4 vCPUs (AMD EPYC).", "HSE06 single point (24 atoms, 18 k-points, spin-polarised): 20 s on 32 vCPUs (AMD EPYC).", "r²SCAN+rVV10 single point with independent-particle optics (24 atoms, 72 k-points, 36-point k-mesh for the optics, 223 bands, k·p interpolation between the k-points, spin-polarised): 47 s on 16 vCPUs (AMD EPYC).", "r²SCAN+rVV10 single point with independent-particle optics (24 atoms, 72 k-points, 1 k-point for the optics, 41 empty bands, spin-polarised): 32 s on 16 vCPUs (AMD EPYC).", "Together these used 64 vCPU-minutes."]}}